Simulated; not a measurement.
{"formula": "Rb2VO(P2O7)", "space_group": "P2_12_12_1", "property": "relaxed structure and formation energy", "method": {"name": "r²SCAN+U (U = 1 eV on V)", "program": "dft", "known_error": "On oxides and halides with a U in our tests, it missed measured formation enthalpies by 0.03 eV per atom and volumes by 1% on average. Its competing phases and elements may have used any of our builds. Put on one zero, their energies agreed within 0.13 meV per atom in nine of ten, but about one magnetic run in fifty ended in another state."}, "notes": ["The energies of the metals with a U, and of O₂, F₂ and Cl₂, each have a shift that is fitted to measured formation enthalpies.", "A label such as Rb1 counts that element's sites, in the structure's order.", "The formation energy is relative to bcc Rb, V's fitted energy, black P (measured enthalpies usually start from red P or else from white P, which lies higher) and O₂'s fitted energy.", "Our list of phases has no other structure of this formula, so none was compared.", "In our tests on six oxides and oxyhalides of Ti or V with one d electron, the gap in r²SCAN with a U was 0.1 to 0.7 eV too narrow in three, but about 0.8 too wide in the three whose measured gaps are only 0.1 to 0.2 eV.", "r²SCAN+U can choose the wrong magnetic order, or give one to a crystal that really has none.", "A U can give moments to a compound with one d electron that really has none, as it does the metal SrVO₃, and VO₂, whose ions really pair."], "caution": "Some of these results are doubtful; see the notes after them.", "structure": {"cell": {"a": 7.078, "b": 9.113, "c": 12.975}, "sites": [["Rb", "4a", 0.2269, 0.1702, 0.4079], ["Rb", "4a", 0.2285, 0.6085, 0.5912], ["V", "4a", 0.2471, 0.2414, 0.8081], ["P", "4a", 0.0056, 0.0282, 0.6521], ["P", "4a", 0.088, 0.0118, 0.1627], ["O", "4a", 0.0104, 0.6591, 0.3197], ["O", "4a", 0.0289, 0.9248, 0.0712], ["O", "4a", 0.055, 0.5609, 0.9553], ["O", "4a", 0.0542, 0.1694, 0.7123], ["O", "4a", 0.0908, 0.9254, 0.2647], ["O", "4a", 0.1335, 0.4379, 0.7834], ["O", "4a", 0.1765, 0.195, 0.9204], ["O", "4a", 0.1954, 0.9299, 0.6494]], "relaxed_in": "r²SCAN+U (U = 1 eV on V)", "before_relaxation": {"source": "a measured one from the Crystallography Open Database", "space_group": "P2_12_12_1", "cell": {"a": 7.101, "b": 9.174, "c": 12.801}, "sites": [["Rb", "4a", 0.2268, 0.1753, 0.4053], ["Rb", "4a", 0.2303, 0.6082, 0.5944], ["V", "4a", 0.2481, 0.2424, 0.8057], ["P", "4a", 0.0095, 0.0252, 0.651], ["P", "4a", 0.0848, 0.0109, 0.1601], ["O", "4a", 0.0122, 0.6539, 0.3174], ["O", "4a", 0.0286, 0.9306, 0.0655], ["O", "4a", 0.0513, 0.5569, 0.9585], ["O", "4a", 0.054, 0.1649, 0.7117], ["O", "4a", 0.0841, 0.9202, 0.2598], ["O", "4a", 0.1233, 0.4341, 0.7835], ["O", "4a", 0.1827, 0.1935, 0.9197], ["O", "4a", 0.2004, 0.9289, 0.6489]]}}, "values": {"formation_energy_eV_per_atom": -2.563, "energy_above_hull_meV_per_atom": 0, "band_gap_eV": 2.66, "gap_is_direct": false, "least_direct_gap_eV": 2.68, "density_g_per_cm3": 3.27, "volume_Å3_per_atom": 16.09, "magnetic_order": "ferromagnetic", "kind_of_order_is_decided_in_this_method": false, "net_moment_μB_per_formula_unit": 1.0, "dimensions_of_bonding": 3, "is_polar": false, "nearest_neighbours_Å": {"P–O": 1.49, "V–O": 1.6, "Rb–O": 2.8}, "neighbours": {"Rb1": "8 O at 2.85 to 3.40 Å [1 more O at 3.52 Å]", "Rb2": "9 O at 2.80 to 3.29 Å [1 more O at 3.87 Å]", "V": "5 O (1 at 1.60 and 4 at 1.95 to 1.99 Å) [VO₅ square pyramid]", "P1 and P2": "4 O at 1.49 to 1.63 Å", "O1, O4 and O5": "1 P at 1.53 to 1.54 Å, 1 V at 1.95 to 1.99 Å (P–O–V 130 to 145°) and 2 Rb at 3.06 to 3.40 Å", "O2 and O3": "1 P at 1.49 Å and 3 Rb at 2.80 to 3.25 Å", "O6": "1 P at 1.53 Å, 1 V at 1.99 Å (P–O–V 131°) and 1 Rb at 3.01 Å", "O7": "1 V at 1.60 Å and 3 Rb (1 at 2.93, 1 at 2.98 and 1 at 3.40 Å)", "O8": "2 P at 1.62 and 1.63 Å (127° apart) and 1 Rb at 3.03 Å"}, "shortest_distances_of_other_pairs_Å": {"Rb–P": 3.47, "Rb–V": 3.81}, "lowest_mixture_of_other_formulas": [{"formula": "RbVO(PO4)", "space_group": "Pna2_1", "share_of_atoms": 0.615, "formation_energy_eV_per_atom": -2.579, "structure_is_by_analogy": true}, {"formula": "RbPO3", "space_group": "P2_1/c", "share_of_atoms": 0.385, "formation_energy_eV_per_atom": -2.535, "structure_is_from": "the Materials Project"}], "energy_above_that_mixture_meV_per_atom": -1}, "measured": ["Measured at an unlisted temperature: a = 7.101 Å, b = 9.174 Å and c = 12.801 Å (Lii and Wang, Journal of Solid State Chemistry 82, 239, 1989; COD 1530290). The relaxed volume is 0.4% larger. In the measured cell, the relaxed fractional coordinates put every atom within 0.10 Å of its measured place.", "Measured: volume 16.04 Å³/atom (diffraction)."], "notes_on_the_results": {"notes": ["DFT reaches this structure both by itself and after a learned potential has taken the relaxation's first steps. No distortion of lower symmetry was looked for, except any that an order of spins or orbitals brings, so the crystal may be unstable against one.", "The hull is built from a list of measured and predicted phases of these elements, in the same method. Most of those were relaxed by a learned potential and then loosely by DFT, which in a few left the potential's cell as it was. Where a further search of such a phase's structure and magnetic order ended lower and lowers the hull, that result counts.", "The lowest orders that were compared lie within 1 meV per magnetic atom of each other, so in this method the crystal would order only below about 10 K, if at all, unless other pairs of spins couple more strongly.", "Through its 5 O, V shares corners with 4 P. Through its 4 O, each P shares corners with 2 V and 1 P (P–O–P 127°). That count leaves out Rb.", "The relaxed crystal is itself among the listed phases, one from the Materials Project, and the Materials Project or the COD lists a sample in its space group.", "The magnetic order is undecided, since the lowest states are too close to rank with confidence.", "Occupations of the d shells' natural orbitals, out of 1 for each spin, with U = 1 eV on V: V, majority 0.99, 0.37, 0.29 × 2, 0.22 and minority 0.31, 0.24, 0.23, 0.22, 0.08.", "The electrons with a U may settle in several states, and this is the lowest that a search found in this cell.", "The band gap is indirect, from Γ to the zone-boundary point k = (0, 0.5, 0.5). Both edges of the gap belong to the majority spin. The least direct gap within one spin lies at Γ. Here k is in the reciprocal axes of the conventional cell."]}, "run_times": {"relaxation_and_ground_state": ["The learned potential PET-OMat, first guess at the structure, which DFT may not use (52 atoms): 25 s on 4 vCPUs (AMD EPYC).", "r²SCAN+U single point, 21 runs (spin-polarised): from 16 s (52 atoms, 8 k-points, light settings) to 2.0 min (52 atoms, 48 k-points) on 16 vCPUs (AMD EPYC), summing to 14 min.", "r²SCAN+U single point (52 atoms, 12 k-points, light settings): 31 s on 4 vCPUs (AMD EPYC).", "r²SCAN+U search for the lowest filling of the orbitals, 3 runs (52 atoms, 4 k-points, spin-polarised, light settings): 64 to 73 s each on 4 vCPUs (AMD EPYC), summing to 3.5 min.", "r²SCAN+U relaxation, 2 runs (52 atoms, spin-polarised): 38 s (8 k-points, 6 steps) and 56 s (12 k-points, 8 steps) on 16 vCPUs (AMD EPYC).", "r²SCAN+U single point with band energies, 2 runs (52 atoms, 48 k-points, spin-polarised): 85 s (bands at 17 k-points) and 2.3 min (bands at 45 k-points) on 16 vCPUs (AMD EPYC).", "Together these used 5.6 vCPU-hours."]}}